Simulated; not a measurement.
{"formula": "Ag4ZnGa5", "space_group": "C2/m", "property": "electric field gradients and quadrupole couplings", "method": {"name": "r²SCAN", "program": "dft", "known_error": "In our tests on 74 crystals, 83 quadrupole couplings of various elements lay typically 10% from the measured ones, and within 25% four times in five, though small ones can be far off."}, "notes": ["The gradients are for atoms at rest. Vzz is the tensor's principal value of largest size. A coupling is the size of eQVzz/h, for the isotope's tabulated quadrupole moment Q (Stone, IAEA, INDC(NDS)-0833, 2021). A site's number counts its element's sites in the structure's order."], "caution": "Some of these results are doubtful; see the notes after them.", "structure": {"cell": {"a": 12.484, "b": 3.325, "c": 8.511, "beta": 89.5}, "sites": [["Ag", "4i", 0.1703, 0, 0.2479], ["Ag", "4i", 0.4702, 0, 0.2473], ["Zn", "2a", 0, 0, 0], ["Ga", "2c", 0, 0, 0.5], ["Ga", "4i", 0.3302, 0, 0.4884], ["Ga", "4i", 0.3321, 0, 0.0128]], "relaxed_in": "r²SCAN", "starting_structure": "a calculated one from the Alexandria database"}, "values": {"sites": {"Ag1": {"Vzz_1e21_V_per_m2": -2.96, "asymmetry": 0.23}, "Ag2": {"Vzz_1e21_V_per_m2": -4.75, "asymmetry": 0.16}, "Zn": {"Vzz_1e21_V_per_m2": -2.48, "asymmetry": 0.12, "isotope": "67Zn", "quadrupole_coupling_size_MHz": 7.32, "highest_NQR_line_MHz": 2.19}, "Ga1": {"Vzz_1e21_V_per_m2": -3.28, "asymmetry": 0.67, "Vzz_axis": "at 64° to its shortest bond (to Ga)", "isotope": "69Ga", "quadrupole_coupling_size_MHz": 13.6, "highest_NQR_line_MHz": 7.27}, "Ga2": {"Vzz_1e21_V_per_m2": -4.67, "asymmetry": 0.56, "Vzz_axis": "at 43° to its shortest bond (to Ga)", "isotope": "69Ga", "quadrupole_coupling_size_MHz": 19.3, "highest_NQR_line_MHz": 10.2}, "Ga3": {"Vzz_1e21_V_per_m2": -5.13, "asymmetry": 0.58, "Vzz_axis": "at 21° to its shortest bond (to Ag)", "isotope": "69Ga", "quadrupole_coupling_size_MHz": 21.2, "highest_NQR_line_MHz": 11.2}}}, "ground_state": {"method": "r²SCAN", "program": "dft", "energy_above_hull_meV_per_atom": 94, "magnetic_order": "none"}, "notes_on_the_results": {"notes": ["By Löwdin's projections, Ga1's p orbital along the axis of Vzz holds 0.88 electrons, and the two across it 0.73 each on average; Ga2's p orbital along the axis of Vzz holds 0.79 electrons, and the two across it 0.73 each on average; Ga3's p orbital along the axis of Vzz holds 0.92 electrons, and the two across it 0.79 each on average. These counts move charge from anions to cations, so they compare only between sites with like neighbours, and to about 0.03 electron. In our tests an imbalance of under 0.2 electron followed the gradient poorly.", "At Ag1, Ag2 and Zn, a coarser mesh of k-points may change the gradient by up to a quarter, or by 0.04 × 10²¹ V/m² where it is small."]}, "run_times": {"this_property": ["r²SCAN single point with electric field gradients, 2 runs (10 atoms): 18 s (1,080 k-points) and 37 s (2,430 k-points) on 16 vCPUs (AMD EPYC).", "r²SCAN single point (10 atoms, 480 k-points): 16 s on 16 vCPUs (AMD EPYC).", "Together these used 19 vCPU-minutes."]}}